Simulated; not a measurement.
{"formula": "LiGaSe2", "space_group": "Pna2_1", "property": "relaxed structure and ground state", "method": {"name": "BLYP", "program": "dft", "in_general": "The crystal is relaxed with density functional theory in a plane-wave PAW code, using BLYP, a GGA functional, with spin. DFT starts from a learned potential's guess (PET-MAD or PET-OMat) where that lies near the starting structure, and from the starting structure too where the guess goes far. A few collinear magnetic orders are tried wherever a moment survives, and the relaxation keeps the starting symmetry unless such an order lowers it. All this is at 0 K, for perfectly ordered crystals, without zero-point energy, spin–orbit coupling, a Hubbard U or long-range dispersion forces."}, "structure": {"cell": {"a": 7.085, "b": 8.451, "c": 6.783}, "sites": [["Li", "4a", 0.0898, 0.1232, 0], ["Ga", "4a", 0.0739, 0.6259, 0.0016], ["Se", "4a", 0.068, 0.6193, 0.3691], ["Se", "4a", 0.093, 0.133, 0.3852]], "relaxed_in": "BLYP", "starting_structure": "a measured one from the Crystallography Open Database", "before_relaxation": {"space_group": "Pna2_1", "cell": {"a": 6.832, "b": 8.237, "c": 6.535}, "sites": [["Li", "4a", 0.09, 0.122, 0], ["Ga", "4a", 0.073, 0.6259, 0.0049], ["Se", "4a", 0.0661, 0.6186, 0.3727], ["Se", "4a", 0.0936, 0.1348, 0.3884]]}}, "values": {"volume_Å3_per_atom": 25.38, "density_g_per_cm3": 3.84, "formation_energy_eV_per_atom": -0.98, "band_gap_eV": 1.81, "least_direct_gap_eV": 1.81, "magnetic_order": "none"}, "measured": ["Measured at an unlisted temperature: a = 6.832 Å, b = 8.237 Å and c = 6.535 Å (Isaenko et al., Crystal Research and Technology 38, 379, 2003; COD 1531591). The relaxed volume is 10.4% larger. In the measured cell, the relaxed fractional coordinates put every atom within 0.02 Å of its measured place."], "notes_on_the_results": {"notes": ["Relaxed LiGaSe₂: space group Pna2_1, 16 atoms in the primitive cell, 25.38 Å³ per atom, 3.84 g/cm³", "Neighbours: Li has 4 Se at 2.58 to 2.64 Å [LiSe₄ tetrahedron]. Ga has 4 Se (1 at 2.47, 1 at 2.48 and 2 at 2.49 Å) [GaSe₄ tetrahedron]. Se1 has 2 Ga at 2.47 and 2.49 Å and 2 Li at 2.58 and 2.60 Å. Se2 has 2 Ga at 2.48 and 2.49 Å and 2 Li at 2.61 and 2.64 Å.", "Formation energy: −0.980 eV per atom, from bcc Li (space group Im-3m), α-Ga (space group Cmce) and trigonal Se (space group P3_121).", "Magnetism: no moments survive from a start with parallel spins.", "Band gap (BLYP): 1.81 eV, direct, at Γ."]}, "run_times": {"this_calculation": ["BLYP single point, 2 runs (16 atoms): 39 s (36 k-points, spin-polarised) and 46 s (96 k-points) on 4 vCPUs (AMD EPYC).", "BLYP relaxation (16 atoms, 36 k-points, 6 steps): 44 s on 4 vCPUs (AMD EPYC).", "BLYP single point with band energies (16 atoms, 24 k-points, bands at 72 k-points): 14 s on 16 vCPUs (AMD EPYC).", "BLYP single point with band energies (16 atoms, 24 k-points, bands at 5 k-points): 22 s on 4 vCPUs (AMD EPYC).", "Together these used 14 vCPU-minutes."]}}